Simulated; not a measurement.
{"subject": "cubic ZnS with Ga on 6.25% of the Zn sites (1.6×10²¹ cm⁻³)", "series": ["Dopants on 6.25% of the Zn sites of cubic ZnS (1.6×10²¹ cm⁻³)", "Ga on Zn in cubic ZnS"], "host": {"name": "cubic ZnS", "space_group": "F-43m", "conventional_vectors_ang": {"a": [5.39, 0.0, 0.0], "b": [0.0, 5.39, 0.0], "c": [0.0, 0.0, 5.39]}, "about": "Its lattice was relaxed beforehand in our DFT code, with r²SCAN.", "conduction_edge_at": "Γ", "valence_edge_at": "Γ"}, "cell": {"about": "One neutral dopant in a periodic cell with the undoped lattice, so the dopants form an ordered array, all of them substitutional, with no pairs, clusters or compensating defects. It doesn't show whether so much can be dissolved, or how much of it would be active in a real sample. In particular, one neutral dopant can't form a negative DX centre by taking another's electron.", "formula": "Zn15S16Ga", "nearest_dopants_apart_ang": 9.3, "vectors_ang": [[-5.39, 5.39, 5.39], [5.39, -5.39, 5.39], [5.39, 5.39, -5.39]]}, "structure": {"method": "r²SCAN in VASP 6.6.1 (our patched build), on a k-mesh of 3×3×3, through Γ, with our own optimiser. PBEsol first relaxed 6 starts with no symmetry in a cell of 64 atoms: the dopant on its site, with its neighbours moved out or in, with a bond broken in either of two ways, and shaken. r²SCAN then relaxed the lowest few there, each with the symmetry that it nearly had, and the best once more with no symmetry and a bond stretched. The lowest, and up to three others that might be lower at this concentration, were then relaxed in this cell. A form with less symmetry is taken only if it's lower by about 0.03 eV. In r²SCAN, a dopant whose valence differs from the replaced atom's began with a moment, and unless one is given lost it, or was lower without it. A hybrid's own relaxation, which wasn't run, might trap a carrier that this leaves free.", "site": "Zn site, beside 4 S", "point_group": "-43m", "keeps_the_site's_symmetry": true, "dopant's_move_ang": 0.0, "bonds_ang": ["S 2.457", "S 2.457", "S 2.457", "S 2.457"], "moment_bohr_magnetons": 0.93, "the_replaced_atom's_bonds_ang": ["S 2.334", "S 2.334", "S 2.334", "S 2.334"], "atoms_near_the_dopant_ang": ["Ga 0.000 0.000 0.000", "S 1.419 -1.419 -1.419", "S -1.419 -1.419 1.419", "S -1.419 1.419 -1.419", "S 1.419 1.419 1.419", "Zn 0.003 -2.718 2.719", "Zn 0.003 2.718 -2.719", "Zn -2.719 0.003 2.719", "Zn 2.719 2.719 -0.003", "Zn 2.719 -0.003 2.719", "Zn -2.718 2.718 0.003", "Zn -0.003 2.719 2.719", "Zn -0.003 -2.718 -2.718", "Zn 2.718 0.003 -2.718", "Zn 2.718 -2.718 0.003", "Zn -2.718 -0.003 -2.719", "Zn -2.718 -2.718 -0.003"]}, "lattice_strain": {"method": "r²SCAN in VASP 6.6.1 (our patched build): the doped cell's stress, less the undoped cell's and corrected for the plane waves' cutoff and the forces left on its atoms, over the host's stiffness. This is the strain that would free the cell, to first order, averaged over the dopant's orientations. It includes the free carriers' own effect. The bands below are at the undoped lattice, and the gap's further change is the undoped host's under this strain, in r²SCAN.", "known_error": "Against measured lattices, for 17 dopants in Si, Ge, diamond, GaAs, GaSb and two oxides, the median error in the strain over the dopants' density was 0.25 Å³, or 9%, with every sign right, which passed our check. In those oxides, Nb's in SrTiO₃ was 1% too large, and Sn's in In₂O₃ 37% too small. It has no layered host.", "mean_linear_strain_percent": 0.505, "linear_strain_over_the_dopants'_density_ang3": 3.17, "gap's_further_change_eV": -0.07}, "bands": {"method": "Each method is a self-consistent run in VASP 6.6.1 (our patched build) on the structure above, with a Gaussian smearing of 0.08 eV and no spin–orbit coupling. Our own script unfolds its orbitals by projecting them on the host's Bloch states. A doped cell's band edge is where most of the weight of the host's edge state has gone, so the dopant's own states may lie in the gap beyond it. Where the dopant splits degenerate states, an edge or valley is the mean of those that fold onto one k-point of the cell. Changes are from the same cell with no dopant, and an edge's own shift is against the mean potential at the cores of the host's atoms beyond the dopant's neighbours. A share on an atom is that of the weight within all the atoms' spheres. Carriers count as free where over half of their orbital (or 35%, if that gives a whole number of them) lies on the host's few states nearest the edge, or nearly all on its nearest dozen, and the edge itself holds some. Two filled orbitals that share one such state evenly count as one. The plane waves reach 430 eV, with the PAW files Ga_d_GW, S_GW and Zn_GW. Levels are from the doped cell's valence edge, and their ranges are over the k-points that were run. The dopant's own are the states with over a quarter of their weight on it, within the energies that were looked at. For these levels, an edge that isn't well defined is taken as the undoped cell's, aligned by the potential at the cores, or, in a cell with no free carriers or partly filled band, as its lowest empty level, if that is higher.", "known_error": "Which of a dopant's carriers are bound, and its own levels, weren't checked against measurements, and one dopant in a cell can't be a mixture of charge states. Mo on 6.25% of In₂O₃'s In sites has no free electrons here in HSE06, though measured Mo-doped films have 2 to 5×10²⁰ cm⁻³. In our tests on F in ZnO and Al in Si, a cutoff of 620 eV with finer grids moved the meta-GGAs' change of gap, Fermi level and mass by at most 1%. For Al in 54 atoms of Si, a finer k-mesh moved HSE06's by 3%, 1% and under 1%. The array's shape matters. For 147 dopants in two shapes of cell, scaled to one concentration, r²SCAN's change of gap differed by a median of 0.012 eV (28% of it), and for one in ten by over 0.04 eV, or more than its own size.", "HSE06, a screened hybrid": {"k_mesh": "2×2×2, shifted off Γ", "spin": "It was started with a moment, and the array's moments are all parallel. An edge's level is the two spins' mean.", "outcome": "It gives no free carriers.", "moment_bohr_magnetons": {"cell": 1.0, "in_the_dopant's_sphere": 0.31, "in_its_neighbours'": 0.36}, "undoped_gap_eV": 3.355, "conduction_edge": {"note": "It isn't well defined, since the dopant spreads its weight over levels that lie well apart.", "split_in_the_majority_spin_between": [{"shift_eV": -0.867, "weight_percent": 53}, {"shift_eV": 0.545, "weight_percent": 46}]}, "valence_edge": {"shift_eV": -0.025, "weight_kept_percent": 99, "on_the_dopant_percent": 0.5, "minority_spin_over_majority_eV": 0.036}, "gap_between_the_cell's_filled_and_empty_bands_at_the_k_points_run_eV": 0.246, "impurity_bands_in_the_gap": [{"spin": "majority", "range_at_its_few_k_points_eV": [2.51, 2.9], "on_the_dopant_percent": 40, "on_its_neighbours_percent": 46, "can_hold_electrons": 1}], "dopant's_own_levels": [{"shell": "s", "spin": "majority", "range_at_its_few_k_points_eV": [2.77, 2.9], "on_the_dopant_percent": 40}, {"shell": "s", "spin": "minority", "range_at_its_few_k_points_eV": [3.76, 3.9], "on_the_dopant_percent": 38}], "energies_looked_at_eV": [-1.0, 6.9], "notes": ["Its k-mesh is too coarse to give a wide band's mean level or filling, and may part one such band into several entries."]}, "r²SCAN, a meta-GGA": {"k_mesh": "6×6×6, shifted off Γ", "spin": "It was started with a moment, and the array's moments are all parallel. An edge's level is the two spins' mean.", "outcome": "The dopant mixes so strongly with the host's conduction band that its electrons are neither clearly free nor clearly bound, so they are given no number, Fermi level or mass.", "moment_bohr_magnetons": {"cell": 0.95, "in_the_dopant's_sphere": 0.29, "in_its_neighbours'": 0.36}, "undoped_gap_eV": 2.704, "conduction_edge": {"note": "It isn't well defined, since the dopant spreads its weight over levels that lie well apart.", "split_in_the_majority_spin_between": [{"shift_eV": -0.547, "weight_percent": 64}, {"shift_eV": 0.57, "weight_percent": 35}]}, "valence_edge": {"shift_eV": -0.027, "weight_kept_percent": 98, "on_the_dopant_percent": 0.5, "minority_spin_over_majority_eV": 0.027}, "gap_between_the_cell's_filled_and_empty_bands_at_the_k_points_run_eV": -0.142, "impurity_bands_in_the_gap": [{"spin": "majority", "mean_eV": 2.58, "range_eV": [2.18, 2.64], "filled_percent": 98, "on_the_dopant_percent": 39, "on_its_neighbours_percent": 45, "can_hold_electrons": 1}], "dopant's_own_levels": [{"shell": "s", "lies": "in the gap", "spin": "majority", "mean_eV": 2.58, "range_eV": [2.3, 2.64], "filled_percent": 97, "on_the_dopant_percent": 39}, {"shell": "s", "lies": "in the conduction band", "spin": "minority", "mean_eV": 3.13, "range_eV": [2.98, 3.19], "filled_percent": 0, "on_the_dopant_percent": 39}], "energies_looked_at_eV": [-1.0, 6.2], "notes": ["The cell's own gap is negative, as its filled and empty bands overlap."]}, "TASK, a meta-GGA made for band gaps": {"k_mesh": "6×6×6, shifted off Γ", "spin": "It was started with a moment, and the array's moments are all parallel. An edge's level is the two spins' mean.", "outcome": "It gives no free carriers.", "moment_bohr_magnetons": {"cell": 1.0, "in_the_dopant's_sphere": 0.41, "in_its_neighbours'": 0.33}, "undoped_gap_eV": 3.814, "conduction_edge": {"note": "It isn't well defined, since the dopant spreads its weight over levels that lie well apart.", "split_in_the_majority_spin_between": [{"shift_eV": -1.158, "weight_percent": 34}, {"shift_eV": 0.313, "weight_percent": 64}]}, "valence_edge": {"shift_eV": -0.015, "weight_kept_percent": 98, "on_the_dopant_percent": 0.4, "minority_spin_over_majority_eV": 0.029}, "gap_between_the_cell's_filled_and_empty_bands_at_the_k_points_run_eV": 0.582, "conduction_band_at_the_level_that_one_electron_for_each_dopant_would_reach": {"slope_over_the_undoped_band's": 0.93, "at_each_pair_of_k_points": [0.79, 0.87, 0.96, 1.0], "with_only_the_seven_nearest_put_down_to_the_array": 0.89, "with_the_array's_own_slowing": 0.7, "weight_kept_percent": 79, "on_the_dopant_percent": 2.1, "mostly_in_its_shell": "p", "on_the_replaced_atom_when_undoped_percent": 3.0}, "impurity_bands_in_the_gap": [{"spin": "majority", "mean_eV": 2.85, "range_eV": [2.67, 2.89], "filled_percent": 100, "on_the_dopant_percent": 41, "on_its_neighbours_percent": 47, "can_hold_electrons": 1}], "dopant's_own_levels": [{"shell": "s", "lies": "in the gap", "spin": "majority", "mean_eV": 2.85, "range_eV": [2.73, 2.89], "filled_percent": 100, "on_the_dopant_percent": 41}, {"shell": "s", "lies": "in the conduction band", "spin": "minority", "mean_eV": 3.84, "range_eV": [3.58, 3.9], "filled_percent": 0, "on_the_dopant_percent": 44}], "energies_looked_at_eV": [-1.0, 7.3]}, "LAK, a meta-GGA made for gaps and bonding": {"k_mesh": "6×6×6, shifted off Γ", "spin": "It was started with a moment, and the array's moments are all parallel. An edge's level is the two spins' mean.", "outcome": "It gives no free carriers.", "moment_bohr_magnetons": {"cell": 1.0, "in_the_dopant's_sphere": 0.34, "in_its_neighbours'": 0.37}, "undoped_gap_eV": 3.19, "conduction_edge": {"note": "It isn't well defined, since the dopant spreads its weight over levels that lie well apart.", "split_in_the_majority_spin_between": [{"shift_eV": -0.787, "weight_percent": 49}, {"shift_eV": 0.436, "weight_percent": 50}]}, "valence_edge": {"shift_eV": -0.024, "weight_kept_percent": 98, "on_the_dopant_percent": 0.5, "minority_spin_over_majority_eV": 0.028}, "gap_between_the_cell's_filled_and_empty_bands_at_the_k_points_run_eV": 0.23, "conduction_band_at_the_level_that_one_electron_for_each_dopant_would_reach": {"slope_over_the_undoped_band's": 0.94, "at_each_pair_of_k_points": [0.91, 0.93, 0.97], "with_only_the_seven_nearest_put_down_to_the_array": 0.89, "with_the_array's_own_slowing": 0.66, "weight_kept_percent": 78, "on_the_dopant_percent": 2.4, "mostly_in_its_shell": "s", "on_the_replaced_atom_when_undoped_percent": 3.0}, "impurity_bands_in_the_gap": [{"spin": "majority", "mean_eV": 2.7, "range_eV": [2.43, 2.75], "filled_percent": 100, "on_the_dopant_percent": 40, "on_its_neighbours_percent": 46, "can_hold_electrons": 1}], "dopant's_own_levels": [{"shell": "s", "lies": "in the gap", "spin": "majority", "mean_eV": 2.7, "range_eV": [2.51, 2.75], "filled_percent": 100, "on_the_dopant_percent": 40}, {"shell": "s", "lies": "in the conduction band", "spin": "minority", "mean_eV": 3.52, "range_eV": [3.29, 3.59], "filled_percent": 0, "on_the_dopant_percent": 41}], "energies_looked_at_eV": [-1.0, 6.7]}, "agreement": "The methods that give one agree on the number of free carriers."}, "run_times": ["PBEsol relaxation of a doped cell in VASP, 6 runs (64 atoms): 331 to 796 s each on 8 vCPUs (AMD EPYC, Intel Xeon).", "r²SCAN relaxation of a doped cell in VASP, 2 runs (64 atoms): 1,104 to 9,281 s each on 32 vCPUs (AMD EPYC, Intel Xeon).", "r²SCAN relaxation of a doped cell in VASP (32 atoms): 768 s on 16 vCPUs (AMD EPYC).", "r²SCAN stress of the doped cell in VASP (32 atoms): 1,145 s on 16 vCPUs (Intel Xeon).", "r²SCAN stress of the undoped cell in VASP (32 atoms): 962 s on 16 vCPUs (AMD EPYC).", "r²SCAN bands of the doped cell in VASP (32 atoms): 614 s on 32 vCPUs (Intel Xeon).", "r²SCAN bands of the undoped cell in VASP (32 atoms): 438 s on 32 vCPUs (AMD EPYC).", "TASK bands of the doped cell in VASP (32 atoms): 580 s on 32 vCPUs (AMD EPYC).", "TASK bands of the undoped cell in VASP (32 atoms): 511 s on 16 vCPUs (AMD EPYC).", "LAK bands of the doped cell in VASP (32 atoms): 451 s on 32 vCPUs (AMD EPYC).", "LAK bands of the undoped cell in VASP (32 atoms): 673 s on 16 vCPUs (AMD EPYC).", "HSE06 bands of the doped cell in VASP (32 atoms): 2,531 s on 32 vCPUs (AMD EPYC).", "HSE06 bands of the undoped cell in VASP (32 atoms): 1,135 s on 32 vCPUs (AMD EPYC)."]}